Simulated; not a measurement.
{"formula": "InGa2Te3", "space_group": "C2/m", "property": "point defect", "of": {"defect": "As on Te's site", "site": ["Te", "4i", 0.1604, 0, 0.6903]}, "method": {"name": "HSE06 supercell at one k-point, with the atoms held where r²SCAN+rVV10 left them after a search in PBEsol, and corrected for its size", "program": "VASP 6.6.1, with our DFT code for the band gap and the permittivities, and pydefect 0.10.1 for the correction"}, "notes": ["Only the nearest neighbours are listed, so longer bonds may be left out.", "The remaining notes are on the crystal's structure and ground state.", "The gap in r²SCAN+rVV10 is typically 20 to 30% too narrow, by our tests."], "caution": "Some of these results are doubtful; see the notes after them.", "values": {"host_band_gap_eV": 1.61, "stable_charges": [0, -1], "transition_levels": [{"charges": "0/-1", "above_valence_band_eV": null, "below_conduction_band_eV": null}]}, "structure": {"cell": {"a": 17.896, "b": 4.152, "c": 10.808, "beta": 105.94}, "sites": [["In", "4i", 0.1398, 0, 0.4216], ["Ga", "4i", 0.243, 0, 0.2928], ["Ga", "4i", 0.4387, 0, 0.9159], ["Te", "4i", 0.1509, 0, 0.0534], ["Te", "4i", 0.1604, 0, 0.6903], ["Te", "4i", 0.4665, 0, 0.6842]], "relaxed_in": "r²SCAN+rVV10", "starting_structure": "a calculated one, made by putting other elements into a structure from the Materials Project or the Crystallography Open Database and relaxing it with the learned potential PET-OMat"}, "ground_state": {"method": "r²SCAN+rVV10", "program": "our DFT code", "energy_above_hull_meV_per_atom": 18, "magnetic_order": "none"}, "notes_on_the_results": {"notes": ["Charges from +1 to −1 were calculated, in a supercell of 48 atoms whose images lie 10.9 Å apart. There, at one mean-value k-point, away from Γ, VASP relaxed eleven defect structures with PBEsol, and then, with r²SCAN+rVV10, the best at each charge that the defect held. A relaxation stops, often at its first step in the second functional, once it is predicted to gain under 4 meV more in the first or 8 meV in the second, and that gain is counted. One that runs out of steps may have up to 50 meV left. The size correction (after Kumagai and Oba) uses a static permittivity of 8.2 to 12.7 by axis. Of three sites it is on the one that is lowest at a charge of −1, by 0.13 and 0.20 eV in PBEsol. Its other charges were started only there, and on another site its levels may differ.", "VASP then ran HSE06 on three of the defect's structures and on the perfect cell, with the atoms held. Those are the states that were stable in r²SCAN or might become so, and the hybrid hasn't tested any other charge. The valence-band top is the perfect cell's highest level, moved by r²SCAN's step from its k-point to the true top, and the gap of 1.6 eV is HSE06's by our DFT code. These values leave out spin–orbit coupling, which narrows the ground state's gap by 0.06 eV.", "A carrier is widely spread in the hybrid. In so small a cell its exchange with itself and the size correction then make its level too deep, so that isn't settled. In our tests such acceptors came out 0.15 to 0.35 eV deeper than measured.", "As the Fermi level rises through the gap, the defect's charge goes from 0 to −1. (0/−1) isn't settled, and came out 0.21 eV above the valence-band top and 1.40 eV below the conduction-band bottom. No positive state was found to be stable in the gap (though the crossing (+1/0) lies only 0.04 eV inside the valence band).", "Counting from the valence-band top, the study from r²SCAN+rVV10's energies, in the same gap, has (0/−1) at 0.09 eV.", "At a charge of −1, it has 2 Ga at 2.46 Å and 1 In at 2.63 Å, where Te had 2 Ga at 2.68 Å and 1 In at 2.83 Å. At a charge of 0, with one unpaired electron, it has 2 Ga at 2.46 Å and 1 In at 2.63 Å, where Te had 2 Ga at 2.68 Å and 1 In at 2.83 Å.", "At a charge of 0 a carrier has a wide orbital, which in so small a cell gains up to 0.08 eV too much by exchange with itself, so it may be bound that much less."], "on_the_method": {"known_error": "Only two deep acceptors' levels were checked, which were 0.06 and 0.13 eV deeper than measured."}}, "run_times": {"this_property": ["Our DFT code, r²SCAN single point, 2 runs (12 atoms): 10 s (24 k-points) and 35 s (120 k-points) on 4 vCPUs (Intel Xeon).", "Our DFT code, r²SCAN single point with band energies, 4 runs (12 atoms, 24 k-points): from 15 s (bands at 12 k-points) to 30 s (bands at 41 k-points) on 4 vCPUs (Intel Xeon), summing to 86 s.", "Our DFT code, HSE06 single point with band energies (12 atoms, 60 k-points, bands at 6 k-points): 4.6 min on 32 vCPUs (Intel Xeon).", "Our DFT code, r²SCAN single point with band energies (12 atoms, 60 k-points, bands at 4 k-points): 15 s on 4 vCPUs (Intel Xeon 6975P-C).", "Our DFT code, r²SCAN DFPT Γ-point phonons, permittivity and Born charges with their ground state (12 atoms, 60 k-points, further k-points of its own for the field's response): 2.4 min on 16 vCPUs (AMD EPYC).", "pydefect, finite-size charge corrections, 12 runs: 2 s each on 4 vCPUs, summing to 24 s.", "Its runs, timed or not, include those on the perfect crystal, and the semilocal search for the defect's structures."]}}